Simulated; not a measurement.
{"formula": "Ca3Ga2N4", "space_group": "C2/c", "property": "point defect", "of": {"defect": "N on Ga's site"}, "method": {"name": "r²SCAN supercell at one k-point, searched from several starting structures in PBEsol, corrected for its size, and set against HSE06's band edges", "program": "VASP 6.6.1, with our DFT code for the band edges and the permittivity, and pydefect 0.10.1 for the correction", "known_error": "This sort of defect wasn't checked systematically, but donors' levels deeper than 0.1 eV were 0.4 eV from measured ones on average, and anion vacancies' 0.6 eV; formation energies were 0.5 eV off for Schottky and Frenkel pairs, nearly all in halides, and a like calculation of neutral oxygen vacancies was 0.8 eV off."}, "notes": ["Charges from +2 to −4 were calculated, in a supercell of 72 atoms whose images lie 10.0 Å apart. There, at one mean-value k-point, away from Γ, VASP relaxed 26 defect structures with PBEsol, and then, with r²SCAN, the best at each charge that the defect held. A relaxation stops, often at its first step in the second functional, once it is predicted to gain under 4 meV more in the first or 8 meV in the second, and that gain is counted. One that runs out of steps may have up to 50 meV left. The size correction (after Kumagai and Oba) uses a static permittivity of 16 to 23 by axis.", "N₂ is taken as no richer than at 1000 K and 1 bar, and all else is at 0 K.", "The remaining notes are on the crystal's structure and ground state.", "The gap in r²SCAN is typically 20 to 30% too narrow, by our tests."], "caution": "Some of these results are doubtful; see the notes after them.", "values": {"host_band_gap_eV": 3.18, "stable_charges": null, "transition_levels": [{"charges": "+2/0", "above_valence_band_eV": 0.95, "below_conduction_band_eV": 2.23}, {"charges": "0/-2", "above_valence_band_eV": null, "below_conduction_band_eV": null}, {"charges": "-2/-3", "above_valence_band_eV": null, "below_conduction_band_eV": null}, {"charges": "-3/-4", "above_valence_band_eV": 2.91, "below_conduction_band_eV": 0.27}], "formation_energy_with_fermi_level_at_valence_band_top_eV": {"+2": 3.1, "+1": 4.26, "0": 5.0, "-1": 6.76, "-2": null, "-3": 10.52, "-4": 13.43}, "formation_energy_with_fermi_level_in_mid_gap_eV": 5.0, "growth_for_these_energies": {"favours_the_defect": "most", "chemical_potentials_from_elements_at_0_K_eV": {"N": -1.03, "Ga": -0.6}, "in_equilibrium_with": ["N₂ gas at 1000 K and 1 bar", "solid Ca₃GaN₃ from the Materials Project"]}, "opposite_growth": {"chemical_potentials_from_elements_at_0_K_eV": {"N": -1.03, "Ga": -0.4}, "in_equilibrium_with": ["solid CaGaN from the Materials Project"], "adds_to_formation_energy_eV": 0.21}, "unpaired_electrons": {"+2": 0, "0": 0, "-2": 0, "-3": 1, "-4": 0}}, "structure": {"cell": {"a": 10.628, "b": 8.321, "c": 5.553, "beta": 91.19}, "sites": [["Ca", "4e", 0, 0.1016, 0.25], ["Ca", "8f", 0.1163, 0.3647, 0.5449], ["Ga", "8f", 0.203, 0.1192, 0.9054], ["N", "8f", 0.1178, 0.325, 0.0185], ["N", "8f", 0.158, 0.0812, 0.568]], "relaxed_in": "r²SCAN", "starting_structure": "a measured one from the Crystallography Open Database"}, "ground_state": {"method": "r²SCAN", "program": "our DFT code", "energy_above_hull_meV_per_atom": 0, "magnetic_order": "none"}, "notes_on_the_results": {"notes": ["Aligned by the mean electrostatic potential, HSE06's valence-band top lies 0.49 eV below r²SCAN's, and its conduction-band bottom 0.14 eV above r²SCAN's, whose gap is 2.55 eV with the supercell's settings. Unless it is said below, a deep level stays put while those edges move, so its depth changes by that edge's shift.", "The level (+2/0) takes more than one electron at once (negative U), and there the charge +1 lies 0.20 eV higher.", "At a charge of +2, it has 3 N at 1.36 Å, where Ga had 4 N at 1.95 to 2.04 Å (of which 1 N is now 3.12 Å away), and lies 0.6 Å off the site. At a charge of 0, it has 2 N at 1.35 Å, where Ga had 4 N at 1.95 to 2.04 Å (of which 2 N are now 2.80 to 2.95 Å away), and lies 0.8 Å off the site. At a charge of −2, it has 1 N at 1.30 Å, where Ga had 4 N at 1.95 to 2.04 Å (of which 3 N are now 2.64 to 3.13 Å away), and lies 1.0 Å off the site. At a charge of −3, with one unpaired electron and 52% of the atoms' spin on one N, it has 1 N at 1.36 Å, where Ga had 4 N at 1.95 to 2.04 Å (of which 3 N are now 2.81 to 3.16 Å away), and lies 1.1 Å off the site. At a charge of −4, it has 1 N at 1.44 Å, where Ga had 4 N at 1.95 to 2.04 Å (of which 3 N are now 2.89 to 3.17 Å away), and lies 1.0 Å off the site.", "The following capture's numbers are only for information, and aren't settled, since the energy of one of its two charges isn't. At a charge of −2 the defect can capture a hole from the valence-band top, which frees 1.72 eV. The atoms then move, by 7.0 amu^½ Å in mass-weighted distance, and give 0.56 eV to phonons, so the emission peaks at 1.16 eV. Of that relaxation, 0.25 eV is the correction for the cell's size, mostly for the ions' polarisation beyond it. The motion and its forces are only those within the cell. By the forces that set off that motion, the phonons' mean energy is 91 meV, and so the Huang–Rhys factor is 6.1. That makes the band 0.53 eV wide at half its height in the cold, and 0.55 eV at 300 K. The two states' parabolas cross 0.60 eV up, which is the classical barrier to capture without light. Any error in HSE06's gap passes into these energies. This capture is at the level (−1/−2), 1.72 eV above the valence-band top and 1.46 eV below the conduction-band bottom. That isn't among the levels above, since the state at a charge of −1 misses being stable by 0.02 eV where it comes nearest. In that state, with one unpaired electron and 53% of the atoms' spin on one N, it has 2 N at 1.42 Å, where Ga had 4 N at 1.95 to 2.04 Å (of which 2 N are now 2.96 Å away), and lies 0.8 Å off the site.", "That near the conduction-band bottom, and at so high a charge, (−3/−4) may not lie in the gap at all, given the error of the correction for the cell's size.", "A separate search, for the crystal's doping limits, found this defect lower, with a formation energy at the valence-band top of 8.25 eV at a charge of −2. So which charges are stable isn't settled, nor is any level or energy that this undercuts.", "These numbers aren't settled, and are only for information. The charges that came out stable are +2, 0, −2, −3 and −4. With the Fermi level at the valence-band top, the formation energy came out at 8.47 eV at a charge of −2. Counted from the valence-band top, the runs put the level (0/−2) at 1.73 eV and the level (−2/−3) at 2.04 eV.", "The size correction reaches 2.2 eV, so the energy at a charge of −4 is less sure. Only the nearest neighbours are listed, so longer bonds may be left out. HSE06 often makes so wide a gap too narrow, by a few tenths of an eV or, in the widest, by over 2 eV, so levels may lie further from one edge or both than is given, and one just inside the true gap may be missed. The edges' error also passes into the formation energies of charged states, and of those with a shallow or localised carrier."]}, "run_times": {"this_property": ["Our DFT code, r²SCAN single point (18 atoms, 36 k-points): 9 s on 4 vCPUs (AMD EPYC).", "Our DFT code, HSE06 single point (18 atoms, 36 k-points): 60 s on 16 vCPUs (AMD EPYC).", "Our DFT code, r²SCAN single point with band energies (18 atoms, 90 k-points, bands at 4 k-points): 18 s on 4 vCPUs (AMD EPYC).", "Our DFT code, r²SCAN DFPT Γ-point phonons, permittivity and Born charges with their ground state (18 atoms, 72 k-points, further k-points of its own for the field's response): 47 s on 16 vCPUs (AMD EPYC).", "pydefect, finite-size charge corrections, 29 runs: 2 to 4 s each on 4 vCPUs, summing to 75 s.", "Its runs, timed or not, include those on the perfect crystal, and any on an element, but not those behind its hull of competing phases."]}}